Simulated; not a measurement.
{"formula": "YZrCo2Zn", "space_group": "Imm2", "property": "magnetocrystalline anisotropy and orbital moments", "method": {"name": "r²SCAN with spin–orbit coupling, in the projected form, by second variation, summed by tetrahedra, without the spins' canting", "program": "dft", "known_error": "On 20 ferromagnetic metals in our tests, given their measured structures and orders, it had the measured easy direction for 16 and the anisotropy constant within a factor of two for 10, but another order can reverse its sign. r²SCAN has no unique form for spins that can tilt. On 60 random magnets with small cells, in the DFT code but with smearing, older PAW data and coarser k-meshes, the spin–orbit part in its multicollinear form, which we trust less, differed from the projected form's by a median of 21%, and had the other sign for 6."}, "notes": ["The anisotropy is for 0 K, and includes the dipolar energy. We haven't tested the orbital moments against measurements.", "The remaining notes are on the crystal's structure and ground state.", "r²SCAN puts the magnetic metals Cr, Fe and Co too low in energy beside many of their compounds, so one that has been made can seem unstable, most of all where that element is among its competing phases.", "r²SCAN can give a metal moments that are too large, or that the real one lacks, and can choose the wrong order."], "structure": {"cell": {"a": 4.163, "b": 5.281, "c": 7.737}, "sites": [["Y", "2a", 0, 0, 0], ["Zr", "2a", 0, 0, 0.4212], ["Co", "4d", 0, 0.2867, 0.7086], ["Zn", "2b", 0, 0.5, 0.2041]], "relaxed_in": "r²SCAN", "starting_structure": "a calculated one from the Open Quantum Materials Database"}, "values": {"anisotropy_constant_MJ_per_m3": 0.2, "anisotropy_energy_meV_per_magnetic_atom": 0.052, "easy_axis": "c", "hard_axis": "a", "direction_is_clear_of_the_k_point_error": true, "orbital_moments_μB": {"spins along c": {"Zr": -0.002, "Co": 0.054}, "spins along b": {"Zr": -0.001, "Co": 0.051}}}, "ground_state": {"method": "r²SCAN", "program": "dft", "energy_above_hull_meV_per_atom": 115, "magnetic_order": "antiferromagnetic"}, "notes_on_the_results": {"notes": ["In the calculated order, spins are parallel out to 4.16 Å, and opposed in all of the Co–Co pairs at 4.41 Å and in none at 4.73 Å. The real crystal's pattern can be another.", "Spin–orbit coupling is added to the collinear state by second variation. In r²SCAN the spin moments within atomic spheres are Zr ±0.05, Co ±1.00, Zn ±0.03 μB.", "The easiest direction is c. Spins along b cost 0.052 meV per magnetic atom more, and along a, the hardest, 0.079. The barrier between the first two is K = 0.197 MJ/m³, to within about 0.011 from the k-points and how they are summed.", "In meV per magnetic atom, the energy along b less that along c is made of +0.063 from spin–orbit coupling in second variation with smearing, +0.000 from removing the smearing and −0.011 from the dipolar fields between the atoms (without a sample's shape). Half the change in each element's spin–orbit energy is Y +0.013, Zr +0.011, Co +0.035, Zn +0.002. That splits what two elements cause together equally between them, and would add up to the first part if second order were exact.", "Orbital moments are means over a site's atoms, projected on orthogonalised (Löwdin) atomic orbitals, in second variation, and positive where parallel to the atom's spin.", "The dipolar part is summed over the spin density of the run without spin–orbit coupling. It leaves out each atom's field on itself, taking an atom to be all the points that lie nearest to it. With touching spheres as the atoms, it would be −0.012 meV per magnetic atom, in place of −0.011.", "In its projected form, r²SCAN sees the spin density only along the direction that is being tested, so a tilt of the spins away from that direction has no exchange field. Symmetry lets the spins cant when they lie along some of these directions. The projected form leaves out the energy of that canting, which can exceed the whole anisotropy, and reverse its sign.", "The finest k-mesh has 2,520 points. The directions' energies are summed on it by tetrahedra, which have no smearing but converge more slowly with the k-mesh. The density, the spin and orbital moments and the elements' shares have a Gaussian smearing of 0.1 eV. The PAW data and the cutoff, of 561 eV, are the defaults of the DFT code."]}, "run_times": {"this_property": ["r²SCAN single point (10 atoms, 315 k-points, spin-polarised): 44 s on 4 vCPUs (Intel Xeon).", "NumPy and SciPy, dipolar sum over the spin density: 5 s on 4 vCPUs (Intel Xeon).", "r²SCAN single point with force-theorem magnetic anisotropy, continued from the converged state (10 atoms, 315 k-points, 2,520-point k-mesh for the non-self-consistent bands, spin-polarised): 13 min on 4 vCPUs (Intel Xeon).", "Together these used 54 vCPU-minutes."]}}